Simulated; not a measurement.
{"material": "amorphous SiO₂/largely crystalline HfO₂ with an oxide layer of 75% Ac and 25% Eu", "family": "dipole layers between amorphous silica and largely crystalline hafnia", "design": {"dopant": "Eu", "codopant": "Ac", "share": 75}, "added_cations_1e14_per_cm2": {"Ac": 5.44, "Eu": 1.81}, "method": "Learned potentials made this structure. NEP89 quenched the two films, and PET-MAD relaxed them, and then, with every mass set to 25 u, melted the middle of the stack at 5000 K, held it at 3200 K for 4.5 ps, cooled it to 1400 K in 9 ps and then to 100 K, and relaxed it. r²SCAN in VASP at 420 eV (PAW, Γ point, dipole correction) then relaxed it for up to 12 steps, towards 0.12 eV/Å. Atoms tagged 0 stayed where the potentials put them, and those tagged 2 moved as one body. A threshold shift is the vacuum step of a blank, which is the same stack with a layer of HfO₂, less this stack's. The learned potential is poor for open 4f shells, so it melted Y in place of Eu, and only the DFT relaxation tells the two apart. There Eu is trivalent, with its 4f electrons held in the core, so their levels are left out of the gap. Our DFT code has no PAW file of Eu, Gd or Yb with 4f in the core, so VASP calculated these cells. The undoped ones are our DFT code's.", "check_against_measurements": "This method missed its check: for six elements, differences between mean shifts were 0.32 V off, where 0.25 was allowed and predicting no change gives 0.44. That supports a large change's direction, and not its size. The other quantities are unchecked. No measured shift was compared for Ac. No measured shift was compared for Eu.", "limits": "There is no silicon channel, gate metal or fixed charge, and the layer was put at the interface by hand. The potentials have no explicit long-range electrostatics. PET-MAD's energies favour large dipoles more than r²SCAN's do, so it probably exaggerates differences between layers. The slab's free faces can set its gap. The melt's height is fixed by an assumed volume for each oxide, which the added thickness mostly repeats.", "note": "This is one small glass. Its step scatters from glass to glass by 0.6 to 1.2 V, depending on the layer, so only the mean of many is a prediction. A state's shares are of its weight inside VASP's PAW spheres, and another division would give other shares.", "zero_of_the_shifts": "The blank only adds HfO₂ to HfO₂, which should shift nothing, yet its vacuum step lies 0.26 ± 0.05 V from that of the stack with no layer, for an unknown cause. So the zero of these shifts is unsure by about that much, and those from the blank were mostly more negative than the measured ones.", "threshold_shift_of_all_cells_V": {"mean": -0.591, "standard_error": 0.068, "cells": 127, "mean_from_the_stack_with_no_layer": -0.326}, "r2SCAN": {"vacuum_step_hafnia_less_silica_eV": -0.981, "slab_gap_eV": 4.068, "highest_filled_state_shares": {"O": 0.92, "Si": 0.0, "Hf": 0.03, "Ac": 0.02, "Eu": 0.02}, "lowest_empty_state_shares": {"O": 0.15, "Si": 0.0, "Hf": 0.83, "Ac": 0.0, "Eu": 0.01}, "threshold_shift_V": -0.447, "largest_force_left_eV_per_angstrom": 0.192, "dopants": {"Ac": {"effective_coordination_number": 6.47, "oxygen_bond_angstrom": 2.598, "share_of_its_oxygens_on_Si": 0.45, "share_of_its_oxygens_on_Hf": 0.61}, "Eu": {"effective_coordination_number": 6.18, "oxygen_bond_angstrom": 2.368, "share_of_its_oxygens_on_Si": 0.27, "share_of_its_oxygens_on_Hf": 0.73}}, "Si_O_Si_bridges": 43, "oxygens_on_one_Si": 10, "O_O_bonds": 0}, "structure_from_the_learned_potentials": {"cell_angstrom": [10.5, 10.5, 30.0], "elements": "O Si Si Si O O O Si O O O Si Si O Si O Si Si Si O Si O O Si O O O Si Si O O O O O Si O O Si O O Si O O O O Si O O Si O O O O Si O Si O O O Si Si O O Si O O O O O O O O O O O O O O O Hf O O O Hf O O O Hf O O Hf O Hf O O O O Hf O O O Hf O O Hf O O Hf Hf Hf O O O Hf O Hf O O O O O Hf Hf Hf Hf O O O Hf Hf O O Hf O O O Hf Hf Hf O Hf O O O O O O Ac O O Eu O Ac O O O Ac Ac O O O Ac Ac Eu", "tags": "00111100000110111001000110100110001110100111110011010100111110001101111012212111111212121221211121122221122121122121221212122111122212221121222111111111111111111111", "positions_angstrom": [[3.377, 3.662, 6.038], [4.443, 4.417, 7.022], [7.161, 6.601, 9.181], [3.615, 8.994, 12.361], [2.247, 5.81, 17.741], [9.957, 0.85, 18.772], [4.053, 10.207, 8.487], [3.452, 9.07, 7.484], [10.32, 10.194, 5.852], [0.429, 7.787, 7.135], [9.6, 4.135, 7.349], [6.89, 2.219, 14.477], [4.598, 0.308, 9.87], [0.727, 4.237, 5.394], [4.84, 6.325, 13.405], [3.9, 1.768, 10.027], [0.947, 7.612, 11.444], [1.226, 7.245, 8.483], [0.24, 4.218, 8.468], [1.428, 6.104, 11.696], [5.361, 7.169, 6.966], [0.87, 9.965, 8.306], [9.397, 2.346, 5.361], [8.335, 8.204, 11.498], [0.598, 1.083, 10.362], [4.699, 8.564, 6.58], [5.488, 3.501, 10.92], [9.644, 3.925, 5.762], [10.428, 0.563, 8.982], [6.01, 1.336, 13.427], [8.959, 10.384, 9.328], [4.219, 6.012, 6.899], [7.773, 5.666, 7.994], [6.551, 6.678, 5.974], [0.644, 1.312, 12.016], [2.95, 4.069, 11.116], [10.036, 3.765, 9.855], [0.819, 9.331, 6.806], [1.314, 4.276, 13.554], [2.749, 7.837, 8.321], [1.814, 3.294, 6.241], [6.39, 5.763, 10.297], [10.362, 0.184, 12.883], [3.882, 9.784, 13.72], [6.01, 5.29, 12.851], [2.253, 4.875, 12.4], [6.019, 4.172, 6.629], [0.948, 5.666, 8.579], [7.762, 0.376, 10.3], [6.232, 0.383, 9.778], [9.992, 1.498, 7.728], [8.211, 7.546, 9.998], [1.41, 1.772, 5.83], [4.069, 3.377, 10.097], [2.364, 9.515, 6.356], [7.235, 5.285, 6.484], [1.997, 8.643, 12.161], [2.058, 1.557, 12.686], [0.722, 7.861, 9.887], [9.114, 3.138, 11.043], [6.475, 4.657, 11.423], [4.112, 3.984, 8.547], [5.928, 7.349, 8.494], [10.37, 1.303, 6.147], [8.082, 4.303, 11.59], [10.137, 2.648, 12.194], [1.483, 3.366, 7.839], [7.851, 9.775, 11.523], [4.158, 9.827, 11.082], [8.141, 1.916, 10.648], [3.463, 5.443, 13.41], [8.346, 4.826, 5.368], [1.552, 0.82, 20.943], [3.452, 5.292, 22.822], [10.451, 0.042, 22.819], [8.405, 9.079, 20.138], [6.951, 7.82, 22.631], [5.72, 2.956, 15.347], [0.714, 7.251, 14.497], [3.373, 1.379, 20.1], [5.188, 1.089, 20.987], [3.501, 10.19, 19.066], [4.942, 4.77, 17.511], [10.452, 3.818, 24.207], [9.97, 6.989, 17.385], [8.7, 2.525, 24.579], [0.624, 8.895, 19.334], [1.702, 1.155, 23.101], [4.382, 7.772, 17.711], [5.201, 7.777, 24.587], [3.452, 3.817, 24.204], [5.246, 6.83, 14.882], [5.203, 1.154, 23.101], [10.088, 4.696, 15.796], [1.495, 5.998, 20.919], [8.072, 3.275, 14.105], [3.45, 2.566, 22.618], [7.184, 4.39, 20.977], [6.66, 8.59, 16.819], [1.706, 4.965, 24.638], [3.452, 0.039, 22.816], [8.702, 6.41, 23.119], [1.701, 2.524, 24.572], [7.292, 6.36, 18.52], [5.134, 9.665, 17.846], [8.702, 10.221, 24.635], [10.452, 5.294, 22.826], [8.91, 2.53, 19.166], [10.451, 9.074, 24.214], [0.06, 9.121, 14.196], [8.389, 3.065, 17.308], [5.202, 2.524, 24.573], [10.444, 2.57, 22.62], [3.076, 4.012, 17.972], [5.202, 4.964, 24.637], [10.358, 10.269, 20.438], [10.443, 7.821, 22.632], [8.699, 7.778, 24.593], [2.137, 3.321, 19.826], [6.95, 2.568, 22.619], [4.507, 7.603, 12.44], [8.701, 1.158, 23.104], [6.878, 0.069, 20.401], [5.204, 6.406, 23.115], [6.953, 3.817, 24.207], [8.629, 1.052, 20.95], [6.926, 3.113, 19.499], [8.44, 6.104, 21.023], [5.846, 6.524, 16.911], [3.452, 9.073, 24.21], [6.954, 5.293, 22.823], [1.703, 10.22, 24.632], [0.568, 4.3, 20.689], [5.201, 10.22, 24.633], [1.699, 7.778, 24.586], [8.704, 4.966, 24.639], [9.014, 5.344, 17.431], [7.084, 7.394, 20.25], [6.952, 9.072, 24.213], [10.19, 4.201, 18.841], [1.702, 6.407, 23.115], [6.953, 0.04, 22.819], [3.45, 7.818, 22.63], [5.716, 5.986, 20.871], [8.785, 8.659, 14.81], [7.571, 5.786, 16.019], [4.872, 0.31, 16.265], [6.46, 9.455, 14.408], [9.934, 7.966, 12.049], [0.278, 10.33, 15.731], [6.09, 2.534, 17.451], [5.791, 8.934, 19.904], [9.169, 9.16, 17.358], [6.76, 0.532, 18.486], [7.489, 7.514, 12.649], [4.159, 2.308, 18.512], [8.731, 5.81, 13.973], [2.59, 7.624, 19.433], [2.374, 3.389, 16.256], [7.729, 1.062, 15.35], [9.046, 3.67, 20.898], [9.95, 2.234, 15.265], [3.686, 1.661, 14.452], [1.578, 5.551, 15.532]]}, "structure_after_r2SCAN": {"cell_angstrom": [10.5, 10.5, 30.0], "elements": "O Si Si Si O O O Si O O O Si Si O Si O Si Si Si O Si O O Si O O O Si Si O O O O O Si O O Si O O Si O O O O Si O O Si O O O O Si O Si O O O Si Si O O Si O O O O O O O O O O O O O O O Hf O O O Hf O O O Hf O O Hf O Hf O O O O Hf O O O Hf O O Hf O O Hf Hf Hf O O O Hf O Hf O O O O O Hf Hf Hf Hf O O O Hf Hf O O Hf O O O Hf Hf Hf O Hf O O O O O O Ac O O Eu O Ac O O O Ac Ac O O O Ac Ac Eu", "tags": "00111100000110111001000110100110001110100111110011010100111110001101111012212111111212121221211121122221122121122121221212122111122212221121222111111111111111111111", "positions_angstrom": [[3.377, 3.662, 6.038], [4.443, 4.417, 7.022], [7.164, 6.601, 9.176], [3.682, 8.911, 12.339], [2.609, 5.663, 17.724], [10.328, 0.67, 18.539], [4.053, 10.207, 8.487], [3.452, 9.07, 7.484], [10.32, 10.194, 5.852], [0.429, 7.787, 7.135], [9.6, 4.135, 7.349], [7.028, 2.121, 14.207], [4.622, 0.273, 9.877], [0.727, 4.237, 5.394], [4.888, 6.246, 13.358], [3.944, 1.74, 10.015], [1.01, 7.56, 11.408], [1.226, 7.245, 8.483], [0.24, 4.218, 8.468], [1.524, 6.059, 11.57], [5.361, 7.169, 6.966], [0.87, 9.965, 8.306], [9.397, 2.346, 5.361], [8.386, 8.133, 11.459], [0.696, 1.107, 10.284], [4.699, 8.564, 6.58], [5.6, 3.455, 10.797], [9.644, 3.925, 5.762], [10.428, 0.563, 8.982], [6.164, 1.173, 13.203], [8.984, 10.378, 9.36], [4.219, 6.012, 6.899], [7.773, 5.666, 7.994], [6.551, 6.678, 5.974], [0.73, 1.279, 11.927], [3.048, 4.042, 11.107], [10.06, 3.721, 9.833], [0.819, 9.331, 6.806], [1.291, 4.25, 13.439], [2.749, 7.837, 8.321], [1.814, 3.294, 6.241], [6.391, 5.786, 10.297], [10.428, 0.11, 12.71], [3.956, 9.658, 13.713], [5.992, 5.178, 12.787], [2.3, 4.842, 12.363], [6.019, 4.172, 6.629], [0.948, 5.666, 8.579], [7.775, 0.338, 10.34], [6.255, 0.325, 9.797], [9.992, 1.498, 7.728], [8.255, 7.539, 9.936], [1.41, 1.772, 5.83], [4.131, 3.344, 10.078], [2.364, 9.515, 6.356], [7.235, 5.285, 6.484], [2.042, 8.605, 12.135], [2.111, 1.523, 12.662], [0.742, 7.878, 9.872], [9.142, 3.1, 11.029], [6.528, 4.63, 11.37], [4.112, 3.984, 8.547], [5.928, 7.349, 8.494], [10.37, 1.303, 6.147], [8.146, 4.328, 11.467], [10.214, 2.596, 12.125], [1.483, 3.366, 7.839], [7.895, 9.702, 11.53], [4.174, 9.768, 11.058], [8.159, 1.875, 10.68], [3.471, 5.424, 13.408], [8.346, 4.826, 5.368], [1.958, 0.567, 20.713], [3.856, 5.025, 22.558], [10.854, -0.226, 22.555], [8.79, 8.876, 19.96], [7.354, 7.552, 22.368], [5.854, 2.864, 15.082], [0.904, 7.174, 14.261], [3.762, 1.217, 19.895], [5.585, 0.865, 20.757], [3.91, 10.047, 18.875], [5.284, 4.632, 17.339], [10.855, 3.551, 23.944], [10.38, 6.696, 17.044], [9.104, 2.257, 24.315], [0.968, 8.703, 19.098], [2.105, 0.888, 22.838], [4.732, 7.606, 17.578], [5.604, 7.51, 24.323], [3.856, 3.55, 23.94], [5.359, 6.739, 14.814], [5.607, 0.887, 22.838], [10.286, 4.502, 15.602], [1.915, 5.794, 20.739], [8.193, 3.173, 13.811], [3.854, 2.299, 22.354], [7.557, 4.204, 20.686], [6.984, 8.401, 16.646], [2.109, 4.698, 24.374], [3.855, -0.228, 22.552], [9.105, 6.143, 22.855], [2.104, 2.257, 24.308], [7.663, 6.184, 18.352], [5.531, 9.467, 17.683], [9.105, 9.954, 24.372], [10.856, 5.027, 22.562], [9.294, 2.346, 18.93], [10.854, 8.807, 23.95], [0.286, 9.052, 13.997], [8.742, 2.912, 17.108], [5.605, 2.256, 24.31], [10.848, 2.302, 22.356], [3.439, 3.878, 17.813], [5.606, 4.696, 24.373], [10.745, 10.085, 20.183], [10.846, 7.554, 22.369], [9.102, 7.511, 24.33], [2.437, 3.116, 19.64], [7.354, 2.3, 22.355], [4.556, 7.513, 12.366], [9.104, 0.89, 22.84], [7.28, -0.128, 20.178], [5.607, 6.139, 22.851], [7.356, 3.549, 23.943], [9.027, 0.841, 20.72], [7.322, 2.873, 19.282], [8.848, 5.903, 20.786], [6.135, 6.362, 16.723], [3.855, 8.806, 23.947], [7.357, 5.026, 22.56], [2.106, 9.952, 24.368], [0.905, 4.162, 20.418], [5.604, 9.952, 24.369], [2.102, 7.511, 24.322], [9.107, 4.698, 24.376], [9.26, 5.143, 17.221], [7.483, 7.223, 20.068], [7.355, 8.805, 23.949], [10.504, 4.068, 18.613], [2.105, 6.14, 22.852], [7.356, -0.228, 22.555], [3.853, 7.55, 22.366], [6.099, 5.793, 20.666], [9.032, 8.575, 14.64], [7.82, 5.616, 15.837], [5.226, 0.188, 16.17], [6.67, 9.365, 14.257], [9.984, 7.888, 11.987], [0.559, 10.215, 15.529], [6.451, 2.273, 17.149], [6.177, 8.738, 19.733], [9.539, 8.941, 17.161], [7.168, 0.288, 18.273], [7.549, 7.387, 12.577], [4.527, 2.195, 18.367], [9.034, 5.732, 13.794], [3.039, 7.52, 19.361], [2.699, 3.307, 16.114], [7.852, 1.035, 15.187], [9.406, 3.467, 20.676], [10.154, 2.133, 14.945], [3.83, 1.538, 14.437], [1.726, 5.555, 15.559]]}, "run_times": ["melt and quench of 2 cells with the learned potential PET-MAD, 64 runs (164 atoms): 3,180 to 7,196 s each on 4 vCPUs (AMD EPYC).", "r²SCAN relaxation in VASP, 128 runs (164 atoms): 1,221 to 12,076 s each on 16 vCPUs (AMD EPYC, Intel Xeon).", "HSE06 single point in VASP, 4 runs (164 atoms): 1,514 to 2,201 s each on 16 vCPUs (AMD EPYC)."]}